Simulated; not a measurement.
{"formula": "LiMg", "space_group": "Pm-3m", "property": "relaxed structure and formation energy", "method": {"name": "r²SCAN", "program": "dft", "known_error": "On alloys and other crystals with few anions or none in our tests, it missed measured formation enthalpies by 0.05 eV per atom and volumes by 1.5% on average. Its competing phases and elements may have used any of our builds. Put on one zero, their energies agreed within 0.13 meV per atom in nine of ten, but about one magnetic run in fifty ended in another state."}, "notes": ["A learned potential took the relaxation's first steps, and DFT finished it. No distortion of lower symmetry was looked for, except any that an order of spins or orbitals brings, so the crystal may be unstable against one.", "The hull is built from a list of measured and predicted phases of these elements, in the same method. Most of those were relaxed by a learned potential and then loosely by DFT, which in a few left the potential's cell as it was.", "The states at the Fermi level are averaged over about 0.1 eV.", "The formation energy is relative to bcc Li and hcp Mg.", "The relaxed crystal is itself among the listed phases, one from the Materials Project."], "values": {"formation_energy_eV_per_atom": -0.053, "energy_above_hull_meV_per_atom": 0, "cohesive_energy_eV_per_atom": 1.7, "band_gap_eV": 0.0, "states_at_fermi_level_per_eV_per_atom": 0.39, "unenhanced_sommerfeld_coefficient_mJ_per_K2_per_mol_of_atoms": 0.93, "density_g_per_cm3": 1.28, "volume_Å3_per_atom": 20.19, "magnetic_order": "none", "dimensions_of_bonding": 3, "is_polar": false, "nearest_neighbours_Å": {"Li–Mg": 2.97}, "neighbours": {"Li": "8 Mg at 2.97 Å and 6 Li at 3.43 Å", "Mg": "8 Li at 2.97 Å and 6 Mg at 3.43 Å"}, "lowest_mixture_of_other_formulas": [{"formula": "Li4Mg5", "space_group": "C2/m", "share_of_atoms": 0.75, "formation_energy_eV_per_atom": -0.055, "structure_is_from": "Alexandria"}, {"formula": "Li2Mg", "space_group": "Cmcm", "share_of_atoms": 0.25, "formation_energy_eV_per_atom": -0.035, "structure_is_from": "the Materials Project"}], "energy_above_that_mixture_meV_per_atom": -3}, "structure": {"cell": {"a": 3.431}, "sites": [["Li", "1a", 0, 0, 0], ["Mg", "1b", 0.5, 0.5, 0.5]], "relaxed_in": "r²SCAN", "before_relaxation": {"source": "a calculated one from the Alexandria database", "space_group": "Pm-3m", "cell": {"a": 3.426}, "sites": [["Li", "1a", 0, 0, 0], ["Mg", "1b", 0.5, 0.5, 0.5]]}}, "notes_on_the_results": {"notes": ["Another structure of this formula, one from the Materials Project in space group Imma, lies 2 meV per atom above the crystal, which counts as a tie, and has nearly the same volume.", "No moments survive from a start with parallel spins."]}, "run_times": {"relaxation_and_ground_state": ["r²SCAN single point, 3 runs (2 atoms): from 4 s (1,372 k-points, light settings) to 6 s (1,372 k-points, spin-polarised, light settings) on 4 vCPUs (Intel Xeon), summing to 16 s.", "r²SCAN relaxation, 2 runs (2 atoms): 8 s (5,324 k-points, 2 steps) and 9 s (2,916 k-points, 4 steps) on 4 vCPUs (Intel Xeon).", "r²SCAN single point with band energies (2 atoms, 1,024 k-points, bands at 190 k-points): 6 s on 4 vCPUs (Intel Xeon).", "Together these used 2.6 vCPU-minutes."]}}